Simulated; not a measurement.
{"formula": "Cd(N2H5)2(SO4)2", "space_group": "P-1", "property": "spin–orbit splittings at the band edges", "method": {"name": "r²SCAN with spin–orbit coupling", "program": "dft", "known_error": "In our tests on 11 semiconductors with no atom heavier than tellurium, r²SCAN's split-off energies were typically 5% under the measured ones (in Carrier and Wei, arXiv:cond-mat/0403409), while its gaps are usually too narrow, and its spin splittings have had only one test against measurement (Sakano et al., arXiv:1205.3005)."}, "notes": ["The bands, and so the gap, were made self-consistent with spin–orbit coupling, with no atom moved.", "The crystal has an inversion, which with time reversal keeps every level twofold, so no band's spins are split.", "Coordinates of k are in the reciprocal axes of the conventional cell.", "The remaining notes are on the crystal's structure and ground state.", "The gap in r²SCAN+rVV10 is typically 20 to 30% too narrow, by our tests."], "caution": "The crystal's structure or ground state is in some doubt; see the notes after the results.", "values": {"r²SCAN_gap_without_the_coupling_eV": 5.19, "r²SCAN_gap_with_the_coupling_eV": 5.19, "valence_top_at": "zone-boundary point k = (0, 0.5, −0.5)", "conduction_bottom_at": "Γ", "valence_spin_splitting_meV": 0, "valence_spin_splitting_coefficient_α_eV_Å": 0, "conduction_spin_splitting_meV": 0, "conduction_spin_splitting_coefficient_α_eV_Å": 0}, "structure": {"cell": {"a": 5.494, "b": 5.816, "c": 7.297, "alpha": 92.7, "beta": 103.32, "gamma": 99.73}, "sites": [["Cd", "1a", 0, 0, 0], ["N", "2i", 0.0792, 0.8178, 0.275], ["N", "2i", 0.2775, 0.6817, 0.2857], ["H", "2i", 0.08, 0.2954, 0.7113], ["H", "2i", 0.1368, 0.9282, 0.3962], ["H", "2i", 0.2332, 0.5628, 0.1694], ["H", "2i", 0.3029, 0.5975, 0.4096], ["H", "2i", 0.4439, 0.7973, 0.286], ["S", "2i", 0.3535, 0.731, 0.7774], ["O", "2i", 0.1523, 0.6935, 0.8852], ["O", "2i", 0.3091, 0.5236, 0.6391], ["O", "2i", 0.3346, 0.944, 0.6754], ["O", "2i", 0.3935, 0.2482, 0.0908]], "relaxed_in": "r²SCAN+rVV10", "starting_structure": "a measured one from the Crystallography Open Database"}, "ground_state": {"method": "r²SCAN+rVV10", "program": "dft", "energy_above_hull_meV_per_atom": 98, "magnetic_order": "none"}, "notes_on_the_results": {"notes": ["Without the coupling, neither edge is a threefold level that lies clear of the other bands, so no split-off energy is given.", "The remaining notes are on the crystal's structure and ground state.", "Learned potentials relaxed some other structures of this formula and put them higher, and DFT didn't calculate them, so one may still be lower."]}, "run_times": {"this_property": ["r²SCAN single point (25 atoms, 48 k-points): 13 s on 4 vCPUs (AMD EPYC).", "r²SCAN single point (25 atoms, 196 k-points): 12 s on 16 vCPUs (AMD EPYC).", "r²SCAN single point with band energies, 2 runs (25 atoms, 48 k-points): 7 s (bands at 14 k-points) and 13 s (bands at 185 k-points) on 16 vCPUs (AMD EPYC).", "r²SCAN+SOC single point with band energies (25 atoms, 48 k-points, with a search for the band edges over many further k-points): 13 s on 16 vCPUs (AMD EPYC).", "Together these used 13 vCPU-minutes."]}}